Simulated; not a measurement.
{"series": "Al(CH3)2Cl* + RuCl2(CO)3* → Al(CH3)2Cl2* + RuCl(CO)3*, on the clean faces of conductors", "what_changes": "the face", "about": "These values are gathered from the members' own records, and the series may have further members that aren't given here. A pair of members is compared in the methods that have both. The methods disagree on it if two put it in opposite orders, each by more than any stated margin, and it's otherwise too close to tell if one is within that margin. Signs are counted likewise. A percentage is null where the mean size is within the margin. Agreement between methods doesn't show that they're right.", "quantities": [{"quantity": "the reaction's energy, in eV", "methods_and_checks": ["Plane-wave PAW DFT. rev-vdW-DF2 made the structures and vibrations, from starts that learned potentials proposed, and r²SCAN+rVV10, optB88-vdW and RPBE are single points on those structures. optB88-vdW is close kin to rev-vdW-DF2, so their agreement shows little, and RPBE has no dispersion, so it binds large fragments too weakly. A star marks what is adsorbed. Each fragment is alone in its cell on a clean face, where a film that grows is crowded and rough. Energies are electronic, with no zero-point energy unless they say so. Against 9 binding energies of H, O and small molecules on Ru, Rh and Ir, derived from measurements, the mean absolute error was 0.33 eV (29% of the mean size) in rev-vdW-DF2, 0.49 (43%) in r²SCAN+rVV10, 0.33 (29%) in optB88-vdW and 0.29 (25%) in RPBE. In rev-vdW-DF2, all of them were too strong. RPBE's error is mostly that of NH₃ and two alkanes, which it binds too weakly or not at all. In rev-vdW-DF2, 7 differences between them of over 0.2 eV (0.61 on average) were 25% off, and 100% had the right sign. So rev-vdW-DF2 missed our pass mark (0.2 eV and 25%, with differences under 50% off and 85% right in sign). Trends between faces are barely tested. No measured case had a halogen, a precursor or a large ligand, or was on Mo or a compound. In all 26 whole reactions that were checked against tabulated enthalpies (of metal halides, carbonyls and RuO₄), all four methods put the way from the gaseous precursor to the film too far uphill, by a mean 1.6 to 1.9 eV a molecule (47% to 57% of the mean size). Their spread doesn't show this error, and how it's shared among the steps is unknown."], "members": [{"member": "RuAl(100)", "rev-vdW-DF2": -0.64, "r²SCAN+rVV10": -0.69, "optB88-vdW": -0.48, "RPBE": -0.14}, {"member": "RuAl(110)", "note": "Al(CH3)2Cl2* is 0.29 eV higher in rev-vdW-DF2 in the lowest pose found with no bond past the usual limit.", "rev-vdW-DF2": -0.46, "r²SCAN+rVV10": -0.46, "optB88-vdW": -0.34, "RPBE": -0.09}], "agreement": {"margin": 0.05, "all methods but RPBE": {"on_each_member's_sign": {"agree": 2, "disagree": 0}, "on_each_pair's_order": {"agree": 1, "disagree": 0}}, "all methods": {"on_each_member's_sign": {"agree": 2, "disagree": 0}, "on_each_pair's_order": {"agree": 0, "disagree": 0, "too_close_to_tell": 1}}, "r²SCAN+rVV10 against rev-vdW-DF2": {"on_each_member's_sign": {"agree": 2, "disagree": 0}, "on_each_pair's_order": {"agree": 1, "disagree": 0}, "mean_difference": -0.025, "mean_absolute_difference_as_percent_of_the_mean_size": 4.5, "mean_absolute_difference_in_changes_between_members_as_percent_of_their_mean_size": 27.8}, "optB88-vdW against rev-vdW-DF2": {"on_each_member's_sign": {"agree": 2, "disagree": 0}, "on_each_pair's_order": {"agree": 1, "disagree": 0}, "mean_difference": 0.14, "mean_absolute_difference_as_percent_of_the_mean_size": 25.5, "mean_absolute_difference_in_changes_between_members_as_percent_of_their_mean_size": 22.2}, "RPBE against rev-vdW-DF2": {"on_each_member's_sign": {"agree": 2, "disagree": 0}, "on_each_pair's_order": {"agree": 0, "disagree": 0, "too_close_to_tell": 1}, "mean_difference": 0.435, "mean_absolute_difference_as_percent_of_the_mean_size": 79.1, "mean_absolute_difference_in_changes_between_members_as_percent_of_their_mean_size": 72.2}}}, {"quantity": "the barrier, as the rise from the reactants to the highest of them, the top and the products, in eV", "methods_and_checks": ["Plane-wave PAW DFT. rev-vdW-DF2 made the structures and vibrations, from starts that learned potentials proposed, and r²SCAN+rVV10, optB88-vdW and RPBE are single points on those structures. optB88-vdW is close kin to rev-vdW-DF2, so their agreement shows little, and RPBE has no dispersion, so it binds large fragments too weakly. A star marks what is adsorbed. Each fragment is alone in its cell on a clean face, where a film that grows is crowded and rough. Energies are electronic, with no zero-point energy unless they say so. Against 15 barriers of small molecules on Ru, Rh, Ir and NiAl, derived from measurements (three are those of functionals that match molecular beams, one of them RPBE), the mean absolute error was 0.41 eV (46% of the mean size) in rev-vdW-DF2, 0.50 (55%) in r²SCAN+rVV10, 0.35 (39%) in optB88-vdW and 0.16 (18%) in RPBE. On average rev-vdW-DF2 put the 7 from the gas 0.56 eV (77%) too low, the 5 splittings on the surface 0.29 eV (31%) too low and the 3 recombinations 0.28 eV (22%) too high. In rev-vdW-DF2, 29 differences between them of over 0.2 eV (0.87 on average) were 58% off, and 86% had the right sign. So rev-vdW-DF2 missed our pass mark (0.2 eV and 25%, with differences under 50% off and 85% right in sign). RPBE met it. Trends between faces are barely tested. No measured case had a halogen, a precursor or a large ligand, or was on Mo or a silicide. In all 26 whole reactions that were checked against tabulated enthalpies (of metal halides, carbonyls and RuO₄), all four methods put the way from the gaseous precursor to the film too far uphill, by a mean 1.6 to 1.9 eV a molecule (47% to 57% of the mean size). Their spread doesn't show this error, and how it's shared among the steps is unknown."], "members": [{"member": "RuAl(100)", "note": "On the lowest proposed path DFT found no saddle, and its start relaxed straight to the products. ", "rev-vdW-DF2": 0.1, "r²SCAN+rVV10": 0.14, "optB88-vdW": 0.14, "RPBE": 0.45}, {"member": "RuAl(110)", "note": "On the lowest proposed path DFT couldn't converge this step's saddle, so the barrier is only an estimate, which may be too high or too low. Further bonds part past its top. Al(CH3)2Cl2* is 0.29 eV higher in rev-vdW-DF2 in the lowest pose found with no bond past the usual limit. The minimum just before the top, with the reactants side by side, lies 0.16 eV below them apart, so the barrier from there is that much higher.", "rev-vdW-DF2": 0.0, "r²SCAN+rVV10": 0.0, "optB88-vdW": 0.0, "RPBE": 0.24}], "agreement": {"margin": 0.05, "all methods but RPBE": {"on_each_member's_sign": {"agree": 1, "disagree": 0, "too_close_to_tell": 1}, "on_each_pair's_order": {"agree": 1, "disagree": 0}}, "all methods": {"on_each_member's_sign": {"agree": 1, "disagree": 0, "too_close_to_tell": 1}, "on_each_pair's_order": {"agree": 1, "disagree": 0}}, "r²SCAN+rVV10 against rev-vdW-DF2": {"on_each_member's_sign": {"agree": 1, "disagree": 0, "too_close_to_tell": 1}, "on_each_pair's_order": {"agree": 1, "disagree": 0}, "mean_difference": 0.02, "mean_absolute_difference_as_percent_of_the_mean_size": null, "mean_absolute_difference_in_changes_between_members_as_percent_of_their_mean_size": 40.0}, "optB88-vdW against rev-vdW-DF2": {"on_each_member's_sign": {"agree": 1, "disagree": 0, "too_close_to_tell": 1}, "on_each_pair's_order": {"agree": 1, "disagree": 0}, "mean_difference": 0.02, "mean_absolute_difference_as_percent_of_the_mean_size": null, "mean_absolute_difference_in_changes_between_members_as_percent_of_their_mean_size": 40.0}, "RPBE against rev-vdW-DF2": {"on_each_member's_sign": {"agree": 1, "disagree": 0, "too_close_to_tell": 1}, "on_each_pair's_order": {"agree": 1, "disagree": 0}, "mean_difference": 0.295, "mean_absolute_difference_as_percent_of_the_mean_size": null, "mean_absolute_difference_in_changes_between_members_as_percent_of_their_mean_size": 110.0}}}]}